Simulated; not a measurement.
{"formula": "GdAu2O4", "space_group": "C2/c", "property": "relaxed structure and formation energy", "method": {"name": "r²SCAN", "program": "our DFT code", "known_error": "On oxides and halides in our tests, it missed measured formation enthalpies by 0.07 eV per atom and volumes by 1% on average. Its competing phases and elements may have used any of our builds. Put on one zero, their energies agreed within 0.13 meV per atom in nine of ten, but about one magnetic run in fifty ended in another state."}, "notes": ["A learned potential took the relaxation's first steps, and DFT finished it. No distortion of lower symmetry was looked for, except any that an order of spins or orbitals brings, so the crystal may be unstable against one.", "The values with spin–orbit coupling rest on a further run, with no atom moved and the spins started along c. All the others leave it out. In our tests on six compounds, our DFT code and VASP differed by 0.01 eV per atom on average in the coupling's effect on the formation energy.", "The hull is built from a list of measured and predicted phases of these elements, in the same method. Most of those were relaxed by a learned potential and then loosely by DFT, which in a few left the potential's cell as it was.", "In our tests the cohesive energies of 22 transition metals missed by 0.4 eV per atom on average, and a compound carries its elements' errors in proportion.", "A label such as Au1 counts that element's sites, in the structure's order.", "The formation energy is relative to ferromagnetic hcp Gd, fcc Au and O₂ molecules.", "Our list of phases has no other structure of this formula, so none was compared.", "Its gap is called direct or indirect in the zone of the magnetic cell, which is twice as large as the crystal's primitive cell and folds its bands.", "r²SCAN can choose the wrong magnetic order, or give one to a crystal that really has none."], "caution": "Some of these results are doubtful; see the notes after them.", "structure": {"cell": {"a": 8.38, "b": 10.083, "c": 5.971, "beta": 133.08}, "sites": [["Gd", "4e", 0, 0.3757, 0.25], ["Au", "4a", 0, 0, 0], ["Au", "4c", 0.25, 0.25, 0], ["O", "8f", 0.1725, 0.1823, 0.2322], ["O", "8f", 0.1836, 0.4269, 0.0804]], "relaxed_in": "r²SCAN", "before_relaxation": {"source": "a guess, made by putting other elements into another crystal's structure, and relaxing or resizing it with learned potentials", "space_group": "C2/c", "cell": {"a": 8.421, "b": 10.133, "c": 5.975, "beta": 133.83}, "sites": [["Gd", "4e", 0, 0.3754, 0.25], ["Au", "4a", 0, 0, 0], ["Au", "4c", 0.25, 0.25, 0], ["O", "8f", 0.1706, 0.1833, 0.2302], ["O", "8f", 0.1838, 0.4268, 0.0814]]}}, "values": {"formation_energy_eV_per_atom": -1.45, "energy_above_hull_meV_per_atom": 39, "cohesive_energy_eV_per_atom": 4.63, "band_gap_eV": 0.73, "gap_is_direct": false, "least_direct_gap_eV": 0.83, "density_g_per_cm3": 11.09, "volume_Å3_per_atom": 13.16, "magnetic_order": "antiferromagnetic", "kind_of_order_is_decided_in_this_method": false, "net_moment_μB_per_formula_unit": 0.0, "formation_energy_with_spin_orbit_eV_per_atom": -1.465, "band_gap_with_spin_orbit_eV": 0.7, "dimensions_of_bonding": 3, "is_polar": false, "nearest_neighbours_Å": {"Au–O": 2.01, "Gd–O": 2.41}, "neighbours": {"Gd": "8 O at 2.41 to 2.47 Å", "Au1": "4 O (2 at 2.16 and 2 at 2.19 Å) and 2 Au at 2.99 Å [AuO₄ square, angles 78 to 102°]", "Au2": "4 O (2 at 2.01 and 2 at 2.02 Å) [AuO₄ square, angles 82 to 98°]", "O1": "2 Au at 2.01 and 2.16 Å (104° apart) and 2 Gd at 2.42 and 2.47 Å", "O2": "2 Au at 2.02 and 2.19 Å (105° apart) and 2 Gd at 2.41 and 2.46 Å"}, "shortest_distances_of_other_pairs_Å": {"Gd–Au": 3.53, "Gd–Gd": 3.9}, "lowest_mixture_of_other_formulas": [{"formula": "GdAuO3", "space_group": "Pbcm", "share_of_atoms": 0.714, "formation_energy_eV_per_atom": -2.036, "structure_is_by_analogy": true}, {"formula": "Au2O3", "space_group": "Fdd2", "share_of_atoms": 0.238, "formation_energy_eV_per_atom": -0.144, "structure_is_from": "the Materials Project"}, {"formula": "Au", "share_of_atoms": 0.048}], "energy_above_that_mixture_meV_per_atom": 39}, "notes_on_the_results": {"notes": ["Through its 8 O, Gd shares edges with 4 Gd and 4 Au, and corners with 8 Au. Through its 4 O, each Au shares edges with 2 Gd, and corners with 4 Gd and 4 Au (Au–O–Au 104 to 105°).", "The relaxed crystal is itself among the listed phases, one built by analogy with a form of GdCu₂O₄.", "The magnetic order is undecided, since the lowest states are too close to rank with confidence.", "The gap depends on the order: in r²SCAN and on the same k-points, another state, with a net moment of 7.0 μB per formula unit, has a gap that is 0.11 eV narrower.", "Without a U, the gap in r²SCAN of a compound with moments on an open d shell can be several times too narrow."]}, "run_times": {"relaxation_and_ground_state": ["The learned potential PET-OMat, first guess at the structure, which DFT may not use (14 atoms): 10 s on 4 vCPUs (Intel Xeon).", "Our DFT code, r²SCAN single point, 8 runs (14 atoms, spin-polarised): from 21 s (75 k-points, light settings) to 36 s (60 k-points) on 4 vCPUs (Intel Xeon), summing to 3.2 min.", "Our DFT code, r²SCAN single point, 13 runs (spin-polarised): from 9 s (28 atoms, 40 k-points, light settings) to 36 s (14 atoms, 256 k-points) on 16 vCPUs, summing to 4.4 min.", "Our DFT code, r²SCAN relaxation (14 atoms, 5×5×5 k-mesh, spin-polarised, 9 steps): 46 s on 16 vCPUs (Intel Xeon).", "Our DFT code, r²SCAN single point with band energies, 3 runs (28 atoms, spin-polarised): from 41 s (36 k-points, bands at 15 k-points) to 3.2 min (100 k-points, bands at 132 k-points) on 16 vCPUs (Intel Xeon), summing to 5.1 min.", "Our DFT code, r²SCAN+SOC single point with band energies (28 atoms, 36 k-points, bands at 15 k-points): 1.9 min on 16 vCPUs (Intel Xeon).", "Together these used 3.5 vCPU-hours."]}}